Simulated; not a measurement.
{"formula": "CrFe2Ni", "space_group": "I-4m2", "property": "magnetocrystalline anisotropy and orbital moments", "method": {"name": "r²SCAN with spin–orbit coupling, in the projected form, by second variation, summed by tetrahedra", "program": "dft", "known_error": "On 20 ferromagnetic metals in our tests, given their measured structures and orders, it had the measured easy direction for 16 and the anisotropy constant within a factor of two for 10, but another order can reverse its sign. r²SCAN has no unique form for spins that can tilt. On 60 random magnets with small cells, in the DFT code but with smearing, older PAW data and coarser k-meshes, the spin–orbit part in its multicollinear form, which we trust less, differed from the projected form's by a median of 21%, and had the other sign for 6. In the projected form, second variation came within 10% of self-consistent runs for 56 of the 58 of those that had both."}, "notes": ["The anisotropy is for 0 K, and includes the dipolar energy. We haven't tested the orbital moments against measurements.", "The remaining notes are on the crystal's structure and ground state.", "r²SCAN puts the magnetic metals Cr, Fe and Co too low in energy beside many of their compounds, so one that has been made can seem unstable, most of all where that element is among its competing phases.", "r²SCAN can give a metal moments that are too large, or that the real one lacks, and can choose the wrong order."], "caution": "The crystal's structure or ground state is in some doubt; see the notes after the results.", "structure": {"cell": {"a": 3.555, "c": 7.41}, "sites": [["Cr", "2a", 0, 0, 0], ["Fe", "2b", 0, 0, 0.5], ["Fe", "2c", 0, 0.5, 0.25], ["Ni", "2d", 0, 0.5, 0.75]], "relaxed_in": "r²SCAN", "starting_structure": "a calculated one from the Alexandria database"}, "values": {"anisotropy_constant_MJ_per_m3": -0.99, "anisotropy_energy_meV_per_magnetic_atom": -0.096, "easy_plane_at_right_angles_to": "c", "direction_is_clear_of_the_k_point_error": true, "field_that_turns_it_out_of_the_plane_T": 3.4, "spin_magnetisation_T": 0.74, "orbital_moments_μB": {"spins along c": {"Cr": -0.013, "Fe1": 0.049, "Fe2": 0.042, "Ni": 0.034}, "spins along a": {"Cr": -0.011, "Fe1": 0.056, "Fe2": 0.055, "Ni": 0.03}}}, "ground_state": {"method": "r²SCAN", "program": "dft", "energy_above_hull_meV_per_atom": 141, "magnetic_order": "ferrimagnetic"}, "notes_on_the_results": {"notes": ["In the calculated order, spins are opposed in all of the Cr–Fe1 pairs at 2.51 Å and in all of the Cr–Fe2 pairs at 2.57 Å. An element's sites are numbered as they come in the structure. The real crystal's pattern can be another.", "Spin–orbit coupling is added to the collinear state by second variation. In r²SCAN the spin moments within atomic spheres are Cr −2.59, Fe1 2.81, Fe2 2.73, Ni 0.42 μB. The magnetic atoms are taken to be those of Cr, Fe1 and Fe2.", "The spins lie in the plane at right angles to c. Along c they cost 0.096 meV per magnetic atom more, so K = −0.99 MJ/m³, to within about 0.04 from the k-points and how they are summed.", "In meV per magnetic atom, the energy along a less that along c is made of −0.117 from spin–orbit coupling in second variation with smearing, −0.002 from removing the smearing and +0.022 from the dipolar fields between the atoms (without a sample's shape). Half the change in each element's spin–orbit energy is Cr −0.016, Fe −0.108, Ni +0.010. That splits what two elements cause together equally between them, and would add up to the first part if second order were exact.", "Orbital moments are means over a site's atoms, projected on orthogonalised (Löwdin) atomic orbitals, in second variation, and positive where parallel to the atom's spin.", "As a magnet it has no easy axis, and so no magnetic hardness.", "The dipolar part is summed over the spin density of the run without spin–orbit coupling. It leaves out each atom's field on itself, taking an atom to be all the points that lie nearest to it.", "In its projected form, r²SCAN sees the spin density only along the direction that is being tested, so a tilt of the spins away from that direction has no exchange field.", "The finest k-mesh has 6,912 points. The directions' energies are summed on it by tetrahedra, which have no smearing but converge more slowly with the k-mesh. The density, the spin and orbital moments and the elements' shares have a Gaussian smearing of 0.1 eV. The PAW data and the cutoff, of 561 eV, are the defaults of the DFT code.", "The remaining notes are on the crystal's structure and ground state.", "Another structure of this formula, one from Alexandria in space group I4/mmm, lies 51 meV per atom below the crystal."]}, "run_times": {"this_property": ["r²SCAN single point (4 atoms, 864 k-points, spin-polarised): 35 s on 4 vCPUs (Intel Xeon).", "NumPy and SciPy, dipolar sum over the spin density: 3 s on 4 vCPUs (Intel Xeon).", "r²SCAN single point with force-theorem magnetic anisotropy, continued from the converged state (4 atoms, 864 k-points, 6,912-point k-mesh for the non-self-consistent bands, spin-polarised): 4.6 min on 4 vCPUs (Intel Xeon).", "Together these used 21 vCPU-minutes."]}}